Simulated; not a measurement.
{"material": "amorphous SiO₂/largely crystalline HfO₂ with an oxide layer of 75% Ta and 25% Dy", "family": "dipole layers between amorphous silica and largely crystalline hafnia", "design": {"dopant": "Dy", "codopant": "Ta", "share": 75}, "added_cations_1e14_per_cm2": {"Dy": 1.81, "Ta": 5.44}, "method": "Learned potentials made this structure. NEP89 quenched the two films, and PET-MAD relaxed them, and then, with every mass set to 25 u, melted the middle of the stack at 5000 K, held it at 3200 K for 4.5 ps, cooled it to 1400 K in 9 ps and then to 100 K, and relaxed it. r²SCAN in our DFT code at 500 eV (PAW, Γ point, dipole correction) then relaxed it for up to 12 steps, towards 0.12 eV/Å. Atoms tagged 0 stayed where the potentials put them, and those tagged 2 moved as one body. The undoped stacks' and crystalline oxides' values were calculated beforehand in our DFT code, with the same PAW files. A threshold shift is the vacuum step of a blank, which is the same stack with a layer of HfO₂, less this stack's. The learned potential is poor for open 4f shells, so it melted Y in place of Dy, and only the DFT relaxation tells the two apart. There Dy is trivalent, with its 4f electrons held in the core, so their levels are left out of the gap.", "check_against_measurements": "This method missed its check: for six elements, differences between mean shifts were 0.32 V off, where 0.25 was allowed and predicting no change gives 0.44. That supports a large change's direction, and not its size. The other quantities are unchecked. Measured with Dy alone, in other stacks: about −0.25 V from a 1 nm cap, of which an unknown share reached the interface (Van Elshocht et al., Journal of Vacuum Science and Technology B 27, 209, 2009).", "limits": "There is no silicon channel, gate metal or fixed charge, and the layer was put at the interface by hand. The potentials have no explicit long-range electrostatics. PET-MAD's energies favour large dipoles more than r²SCAN's do, so it probably exaggerates differences between layers. The slab's free faces can set its gap. The melt's height is fixed by an assumed volume for each oxide, which the added thickness mostly repeats.", "note": "This is one small glass. Its step scatters from glass to glass by 0.6 to 1.2 V, depending on the layer, so only the mean of many is a prediction. A state's shares are as our DFT code divides it among the atoms, and another division would give other shares.", "caution": "Some of these results are doubtful; see the notes after them.", "zero_of_the_shifts": "The blank only adds HfO₂ to HfO₂, which should shift nothing, yet its vacuum step lies 0.26 ± 0.05 V from that of the stack with no layer, for an unknown cause. So the zero of these shifts is unsure by about that much, and those from the blank were mostly more negative than the measured ones. This layer's mean shift is negative from the blank and positive from the stack with no layer, so the calculation doesn't show which way it moves a threshold.", "threshold_shift_of_all_cells_V": {"mean": -0.129, "standard_error": 0.079, "cells": 127, "mean_from_the_stack_with_no_layer": 0.136}, "r2SCAN": {"vacuum_step_hafnia_less_silica_eV": -2.119, "slab_gap_eV": 3.93, "highest_filled_state_shares": {"Si": 0.0, "O": 0.96, "Hf": 0.02, "Ta": 0.01, "Dy": 0.01}, "lowest_empty_state_shares": {"Si": 0.0, "O": 0.44, "Hf": 0.56, "Ta": 0.0, "Dy": 0.0}, "threshold_shift_V": 0.514, "largest_force_left_eV_per_angstrom": 0.069, "dopants": {"Dy": {"effective_coordination_number": 4.86, "oxygen_bond_angstrom": 2.228, "share_of_its_oxygens_on_Si": 0.58, "share_of_its_oxygens_on_Hf": 0.0}, "Ta": {"effective_coordination_number": 5.26, "oxygen_bond_angstrom": 1.955, "share_of_its_oxygens_on_Si": 0.21, "share_of_its_oxygens_on_Hf": 0.68}}, "Si_O_Si_bridges": 43, "oxygens_on_one_Si": 11, "O_O_bonds": 0}, "structure_from_the_learned_potentials": {"cell_angstrom": [10.5, 10.5, 30.0], "elements": "Si Si O O Si O O Si O Si Si Si O O O O Si Si O O O O Si O O O O O Si O Si O O O O O Si O Si O Si O O O O O O O O O Si O Si Si Si Si O Si O O O O O Si Si O O O O O O Si O Hf O Hf O O O O O O O O O Hf O Hf Hf O O O O O O Hf Hf O Hf Hf O O O O O O Hf Hf O Hf Hf Hf O O Hf O Hf O O Hf O Hf O O Hf Hf O Hf O O O O O O Hf O O O O Hf O Hf O O O O O O Ta O Ta O Ta O O O O Ta O O Dy O O O O O Ta O Dy Ta", "tags": "01100001000110100010110101011010010101101011100000010111000111101101010122212111112121121221121211112112222111212221222222221211222111221122111111111111111111111111111111", "positions_angstrom": [[4.136, 7.156, 6.527], [7.278, 9.906, 12.443], [8.249, 3.965, 11.738], [8.192, 3.64, 8.845], [0.783, 10.255, 6.179], [3.46, 0.611, 9.211], [5.888, 6.121, 8.746], [4.097, 6.327, 11.832], [10.328, 5.417, 8.124], [1.398, 2.364, 6.673], [1.23, 7.497, 6.098], [9.358, 4.111, 14.988], [8.294, 9.305, 11.303], [1.045, 3.868, 6.249], [2.602, 2.816, 10.24], [9.166, 0.664, 9.044], [3.33, 0.616, 7.604], [4.938, 7.411, 9.142], [5.132, 6.202, 13.005], [4.761, 0.127, 7.064], [8.499, 2.713, 15.006], [8.798, 9.121, 19.229], [5.347, 4.935, 7.724], [3.481, 0.836, 11.776], [4.253, 4.158, 8.633], [6.765, 8.795, 13.451], [7.31, 9.97, 7.28], [1.389, 6.547, 10.083], [9.221, 8.008, 11.124], [4.71, 5.647, 6.408], [8.966, 3.85, 10.246], [0.608, 2.029, 8.054], [0.932, 1.259, 5.544], [1.1, 0.653, 10.323], [3.703, 7.352, 8.086], [3.826, 4.905, 11.13], [5.804, 9.42, 7.348], [5.132, 2.638, 10.821], [9.234, 9.327, 17.641], [8.168, 1.87, 6.899], [10.494, 1.476, 9.453], [9.794, 10.191, 6.775], [8.206, 0.42, 13.365], [6.138, 0.317, 11.723], [2.591, 6.726, 12.475], [0.265, 6.257, 5.655], [1.03, 7.616, 7.728], [5.348, 8.243, 6.28], [2.071, 10.156, 7.197], [5.714, 8.797, 8.852], [7.937, 3.423, 7.272], [10.059, 2.682, 10.4], [8.584, 0.428, 7.522], [2.623, 1.196, 10.451], [4.002, 3.641, 10.165], [1.148, 6.736, 11.674], [6.418, 3.913, 7.095], [10.377, 4.962, 6.562], [2.784, 7.264, 5.67], [4.482, 7.401, 10.682], [0.212, 8.068, 11.834], [0.375, 5.578, 12.58], [9.659, 5.29, 10.498], [0.256, 6.779, 8.893], [5.005, 1.451, 11.966], [8.447, 6.818, 12.032], [2.973, 2.084, 6.974], [9.543, 7.702, 9.546], [0.846, 8.879, 5.328], [8.109, 10.304, 16.942], [8.918, 4.305, 6.317], [9.193, 5.308, 12.194], [3.501, 0.455, 24.608], [10.121, 7.453, 23.144], [5.987, 2.203, 22.844], [9.229, 2.216, 20.347], [5.984, 5.702, 22.852], [0.388, 7.278, 18.698], [6.442, 1.009, 15.601], [8.56, 5.542, 18.721], [4.268, 1.085, 16.89], [2.833, 1.496, 14.897], [0.736, 9.201, 22.852], [0.633, 4.826, 18.425], [0.733, 5.704, 22.858], [0.906, 6.002, 20.24], [2.543, 4.856, 20.15], [2.208, 2.204, 24.236], [5.898, 0.122, 17.44], [8.749, 3.952, 24.613], [8.71, 2.208, 22.649], [6.297, 1.938, 18.466], [10.071, 0.339, 20.99], [3.463, 2.21, 22.652], [8.933, 2.471, 18.449], [10.12, 3.953, 23.141], [5.814, 2.153, 20.345], [10.013, 7.353, 21.057], [4.383, 5.598, 19.924], [7.448, 3.743, 17.933], [5.986, 9.202, 22.849], [7.42, 0.907, 20.733], [7.242, 7.294, 20.796], [3.461, 9.201, 22.656], [3.499, 3.952, 24.611], [8.707, 5.702, 22.656], [2.207, 5.702, 24.241], [0.446, 9.083, 19.979], [2.337, 9.171, 15.945], [7.41, 9.275, 20.631], [2.206, 9.201, 24.24], [2.429, 1.602, 20.932], [8.749, 0.456, 24.603], [8.748, 7.453, 24.614], [7.456, 9.201, 24.237], [3.308, 9.093, 18.435], [10.124, 0.453, 23.136], [6.308, 3.952, 24.662], [3.458, 5.702, 22.654], [7.458, 2.204, 24.233], [3.498, 7.452, 24.609], [4.874, 0.454, 23.138], [6.31, 0.455, 24.662], [1.058, 3.951, 24.668], [8.139, 5.552, 20.651], [7.456, 5.702, 24.239], [4.16, 6.635, 18.113], [1.574, 0.516, 16.091], [1.061, 0.454, 24.662], [1.058, 7.455, 24.672], [6.308, 7.453, 24.665], [9.932, 4.328, 20.986], [4.547, 0.542, 21.059], [5.812, 4.876, 18.556], [4.87, 3.952, 23.137], [8.71, 9.199, 22.654], [7.47, 3.595, 20.294], [5.018, 3.955, 21.04], [0.736, 2.205, 22.849], [4.87, 7.451, 23.138], [0.894, 2.466, 20.038], [3.793, 9.067, 20.327], [4.651, 7.339, 20.956], [2.03, 7.735, 20.506], [1.456, 2.052, 17.352], [5.872, 9.543, 19.347], [8.864, 4.717, 16.445], [5.136, 2.019, 13.476], [4.821, 5.186, 16.655], [2.069, 10.257, 20.446], [4.579, 2.197, 15.309], [9.121, 7.893, 16.877], [9.998, 6.213, 17.338], [10.201, 0.446, 15.384], [6.218, 6.167, 15.941], [8.722, 5.16, 13.868], [5.926, 3.504, 16.389], [1.958, 3.377, 18.519], [0.244, 9.875, 17.959], [3.321, 4.224, 17.635], [2.0, 5.239, 14.541], [3.863, 4.014, 15.158], [0.395, 3.808, 14.79], [3.462, 2.356, 19.502], [0.654, 6.23, 15.934], [5.268, 8.934, 16.457], [8.356, 0.886, 15.144], [3.498, 6.494, 15.731], [6.891, 6.765, 13.974], [3.654, 8.14, 16.818]]}, "structure_after_r2SCAN": {"cell_angstrom": [10.5, 10.5, 30.0], "elements": "Si Si O O Si O O Si O Si Si Si O O O O Si Si O O O O Si O O O O O Si O Si O O O O O Si O Si O Si O O O O O O O O O Si O Si Si Si Si O Si O O O O O Si Si O O O O O O Si O Hf O Hf O O O O O O O O O Hf O Hf Hf O O O O O O Hf Hf O Hf Hf O O O O O O Hf Hf O Hf Hf Hf O O Hf O Hf O O Hf O Hf O O Hf Hf O Hf O O O O O O Hf O O O O Hf O Hf O O O O O O Ta O Ta O Ta O O O O Ta O O Dy O O O O O Ta O Dy Ta", "tags": "01100001000110100010110101011010010101101011100000010111000111101101010122212111112121121221121211112112222111212221222222221211222111221122111111111111111111111111111111", "positions_angstrom": [[4.136, 7.156, 6.527], [7.305, 10.087, 12.356], [8.241, 4.061, 11.711], [8.192, 3.64, 8.845], [0.783, 10.255, 6.179], [3.46, 0.611, 9.211], [5.888, 6.121, 8.746], [4.067, 6.365, 11.82], [10.328, 5.417, 8.124], [1.398, 2.364, 6.673], [1.23, 7.497, 6.098], [9.176, 4.386, 14.94], [8.353, 9.474, 11.256], [1.045, 3.868, 6.249], [2.572, 2.844, 10.218], [9.166, 0.664, 9.044], [3.33, 0.616, 7.604], [4.938, 7.411, 9.142], [5.18, 6.335, 12.926], [4.761, 0.127, 7.064], [8.246, 3.05, 14.904], [8.406, 9.544, 19.086], [5.347, 4.935, 7.724], [3.478, 0.885, 11.749], [4.253, 4.158, 8.633], [6.822, 9.001, 13.406], [7.31, 9.97, 7.28], [1.386, 6.57, 10.082], [9.238, 8.148, 11.052], [4.71, 5.647, 6.408], [8.971, 3.889, 10.235], [0.608, 2.029, 8.054], [0.932, 1.259, 5.544], [1.086, 0.673, 10.324], [3.703, 7.352, 8.086], [3.8, 4.925, 11.15], [5.804, 9.42, 7.348], [5.124, 2.678, 10.701], [8.925, 9.715, 17.521], [8.168, 1.87, 6.899], [10.482, 1.497, 9.454], [9.794, 10.191, 6.775], [8.124, 0.706, 13.244], [6.114, 0.412, 11.631], [2.568, 6.782, 12.466], [0.265, 6.257, 5.655], [1.03, 7.616, 7.728], [5.348, 8.243, 6.28], [2.071, 10.156, 7.197], [5.714, 8.797, 8.852], [7.937, 3.423, 7.272], [10.053, 2.713, 10.4], [8.584, 0.428, 7.522], [2.606, 1.223, 10.427], [3.962, 3.685, 10.148], [1.137, 6.825, 11.657], [6.418, 3.913, 7.095], [10.377, 4.962, 6.562], [2.784, 7.264, 5.67], [4.424, 7.43, 10.656], [0.222, 8.176, 11.783], [0.306, 5.706, 12.556], [9.642, 5.352, 10.441], [0.256, 6.779, 8.893], [4.984, 1.54, 11.864], [8.416, 6.967, 11.905], [2.973, 2.084, 6.974], [9.563, 7.771, 9.496], [0.846, 8.879, 5.328], [7.85, 10.711, 16.791], [8.918, 4.305, 6.317], [9.139, 5.451, 12.105], [3.102, 0.975, 24.429], [9.721, 7.973, 22.965], [5.588, 2.724, 22.665], [8.935, 2.728, 20.174], [5.585, 6.223, 22.672], [0.053, 7.699, 18.574], [6.225, 1.428, 15.461], [8.136, 6.038, 18.496], [3.97, 1.527, 16.609], [2.641, 2.16, 14.577], [0.336, 9.721, 22.673], [0.231, 5.256, 18.315], [0.334, 6.224, 22.678], [0.603, 6.485, 20.103], [2.3, 5.441, 19.775], [1.808, 2.724, 24.057], [5.613, 0.6, 17.243], [8.35, 4.472, 24.434], [8.311, 2.729, 22.47], [5.967, 2.378, 18.311], [9.708, 0.852, 20.818], [3.064, 2.73, 22.473], [8.607, 2.905, 18.284], [9.721, 4.473, 22.962], [5.517, 2.677, 20.179], [9.594, 7.775, 20.874], [4.137, 6.14, 19.762], [7.153, 4.191, 17.776], [5.586, 9.722, 22.67], [7.068, 1.394, 20.576], [6.821, 7.763, 20.601], [3.062, 9.721, 22.476], [3.099, 4.473, 24.432], [8.308, 6.222, 22.477], [1.807, 6.222, 24.062], [0.088, 9.579, 19.838], [2.161, 9.736, 15.706], [7.011, 9.776, 20.46], [1.807, 9.722, 24.06], [2.121, 2.151, 20.684], [8.35, 0.976, 24.424], [8.348, 7.973, 24.435], [7.056, 9.722, 24.058], [2.926, 9.448, 18.265], [9.724, 0.974, 22.957], [5.909, 4.472, 24.483], [3.059, 6.222, 22.475], [7.058, 2.724, 24.054], [3.098, 7.972, 24.43], [4.474, 0.974, 22.959], [5.911, 0.975, 24.483], [0.659, 4.472, 24.489], [7.844, 6.112, 20.448], [7.056, 6.222, 24.06], [3.888, 7.037, 17.903], [1.489, 1.117, 15.778], [0.661, 0.974, 24.483], [0.658, 7.975, 24.493], [5.908, 7.974, 24.486], [9.603, 4.829, 20.827], [4.17, 1.107, 20.864], [5.382, 5.202, 18.365], [4.47, 4.473, 22.958], [8.31, 9.719, 22.475], [7.158, 4.105, 20.098], [4.662, 4.469, 20.88], [0.336, 2.725, 22.67], [4.471, 7.971, 22.959], [0.575, 3.007, 19.843], [3.413, 9.6, 20.135], [4.267, 7.896, 20.792], [1.631, 8.268, 20.412], [1.178, 2.417, 17.232], [5.484, 10.049, 19.201], [8.607, 5.093, 16.314], [5.086, 2.269, 13.304], [4.566, 5.63, 16.472], [1.713, 10.813, 20.214], [4.471, 2.66, 15.062], [8.832, 8.309, 16.707], [9.696, 6.629, 17.187], [10.04, 0.918, 15.262], [5.997, 6.579, 15.863], [8.629, 5.401, 13.766], [5.705, 3.914, 16.233], [1.645, 3.886, 18.238], [-0.093, 10.26, 17.892], [2.672, 4.777, 16.99], [1.811, 5.457, 14.582], [3.866, 4.508, 14.826], [0.209, 4.026, 14.875], [3.123, 2.952, 19.231], [0.378, 6.606, 15.808], [5.001, 9.367, 16.356], [8.196, 1.219, 15.016], [3.282, 6.982, 15.512], [6.879, 6.976, 13.907], [3.364, 8.596, 16.612]]}, "notes_on_the_results": {"known_limit": "Where our DFT code holds a lanthanide's 4f shell in the core, it uses pslibrary's PAW files with an added f projector. That projector was set by agreement with VASP, so a repeat in VASP isn't wholly independent. "}, "run_times": ["melt and quench of 2 cells with the learned potential PET-MAD, 64 runs (170 atoms): 2,599 to 6,915 s each on 4 vCPUs (AMD EPYC, Intel Xeon).", "r²SCAN relaxation in our DFT code, 128 runs (170 atoms): 125 to 1,267 s each on 16 vCPUs (AMD EPYC, Intel Xeon).", "HSE06 single point in our DFT code, 4 runs (170 atoms): 543 to 1,200 s each on 16 vCPUs (AMD EPYC, Intel Xeon)."]}